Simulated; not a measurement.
{"formula": "Ba3Y2MoO9", "space_group": "P-3m1", "property": "band gap under pressure", "method": {"name": "r²SCAN, from cells of slightly less and more volume with the shape and atoms relaxed, at 0 K", "program": "dft", "known_error": "In our tests of r²SCAN on nine mostly stiff crystals without moments, the gap's dE/d ln V was on average 1.0 eV from the measured one and its dE/dP 7 meV per GPa, though a soft crystal's error per GPa can be many times that."}, "notes": ["The remaining notes are on the crystal's structure and ground state.", "The gap in r²SCAN is typically 20 to 30% too narrow, by our tests."], "caution": "Some of these results are doubtful; see the notes after them.", "structure": {"cell": {"a": 6.036, "c": 7.364}, "sites": [["Ba", "1a", 0, 0, 0], ["Ba", "2d", "1/3", "2/3", 0.3155], ["Y", "2d", "1/3", "2/3", 0.8288], ["Mo", "1b", 0, 0, 0.5], ["O", "3e", 0.5, 0, 0], ["O", "6i", 0.1512, 0.8488, 0.6493]], "relaxed_in": "r²SCAN", "starting_structure": "a guess, made by putting other elements into another crystal's structure, and relaxing or resizing it with learned potentials"}, "values": {"gap_slope_with_pressure_meV_per_GPa": -1.3, "gap_slope_with_log_volume_eV": 0.17, "least_direct_gap_slope_with_log_volume_eV": 0.3, "hydrostatic_bulk_modulus_GPa": 130}, "ground_state": {"method": "r²SCAN", "program": "dft", "energy_above_hull_meV_per_atom": 9, "band_gap_eV": 2.25, "magnetic_order": "none"}, "notes_on_the_results": {"notes": ["With 2% less and more volume (steps of 0.02 in ln V), and the shape and atoms relaxed, the pressure changes by +2.73 and −2.48 GPa, which is a bulk modulus of 130 GPa. Each 1% of volume changes a by 0.33% and c by 0.33%.", "The r²SCAN gap changes by −1 meV when squeezed and by +6 meV when stretched, so dE/d ln V is 0.17 eV and dE/dP is −1.3 meV per GPa. The two sides differ, so that slope is rough.", "The least direct gap changes by −3 meV when squeezed and by +9 meV when stretched, so its dE/d ln V is 0.30 eV and its dE/dP is −2.3 meV per GPa. The two sides differ, so that slope is rough.", "A slope of under 1 eV in the volume is within the method's error, so even its sign is unsure.", "The remaining notes are on the crystal's structure and ground state.", "The crystal lies 9 meV per atom above another structure of this formula, one built by analogy with a form of Ba₃Er₂MoO₉, in space group C2/c."]}, "run_times": {"this_property": ["r²SCAN relaxation in a fixed cell, 5 runs (15 atoms, 144 k-points): from 7 s (2 steps) to 12 s (5 steps) on 16 vCPUs (AMD EPYC), summing to 48 s.", "r²SCAN single point with band energies, 3 runs (15 atoms, bands at 35 k-points): from 16 s (36 k-points) to 18 s (4×4×4 k-mesh) on 4 vCPUs (AMD EPYC), summing to 51 s.", "Together these used 16 vCPU-minutes."]}}